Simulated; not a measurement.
{"material": "I4/mcm Co₂B(101) on Fm-3m HfC(100)", "family": "joints between two conductors", "design": {"substrate": "HfC", "film": "Co2B", "fit": 1}, "method": "One abrupt interface between two stoichiometric slabs in vacuum, at 0 K, with the film strained to the substrate. Indices are on the axes of each space group's standard setting. Each crystal was relaxed beforehand in r²SCAN+rVV10 in VASP. The learned potential PET-MAD ranked its faces and endings, and with D3 chose the arrangement, and but for magnetic metals and some other magnets set the film's thinning and inner displacements and each slab's far face, which DFT holds as they are. r²SCAN+rVV10 in our DFT code (PAW, 480 eV, dipole correction) relaxed up to 6 Å on each side of the interface, and the same atoms of each slab alone, for up to three pairs of endings. The values are those of the pair with the highest work of separation less the cost of its two cuts, which is the potential's less what the bare slabs gain in DFT.", "check_against_measurements": {"summary": "The works were compared with published values for 30 pairs. The 6 pairs of solid elements, whose values rest on estimated surface energies, were 0.27 J/m² off (root mean square), but the 24 of a metal on a carbide, nitride or boride, mostly measured as liquid drops and then raised by 28% (the median by which the solid metals' calculated surface energies exceed their liquids' measured surface tensions), were 1.3 J/m² too high on average, and their differences hardly beat predicting none (1.15 against 1.26 J/m²). The work functions of 41 faces, nearly all of elements, were 0.31 eV off, and 0.11 eV too low on average. Works between other compounds, and the distance, are unchecked. About a fifth of the library was added after this comparison: most of its magnets, ordered alloys and semimetals, every crystal of over 24 atoms, and those with Pr, Nd or a noble gas.", "properties": {"work of separation": {"bar": "missed, with an error in a change of 1.18 J/m², against a bar of 0.45 and 1.44 for predicting no change", "least_change_taken_as_resolved": "1.45 J/m²"}, "contact potential": {"bar": "missed, with an error in a change of 0.41 eV, against a bar of 0.30 and 0.82 for predicting no change", "least_change_taken_as_resolved": "0.45 eV"}}}, "warnings": ["Nothing tests how far the two crystals would react in time, or whether this interface could be grown. Other faces, endings or oxygen contents can give very different values."], "substrate": {"formula": "HfC", "space_group": "Fm-3m", "lattice_lengths_A": [4.632, 4.632, 4.632], "face": "(100)", "cells_in_the_ending": 1, "outer_planes_before_relaxing": "HfC, HfC at 2.3 Å", "on_the_relaxed_bare_face": "each element's outermost atom lies at a depth of 0.0 Å for C and 0.1 Å for Hf", "bare_work_function_eV": 4.17}, "film": {"formula": "Co2B", "space_group": "I4/mcm", "lattice_lengths_A": [4.914, 4.914, 4.244], "face": "(101)", "cells_in_the_ending": 1, "outer_planes_before_relaxing": "CoB, Co at 0.5 Å, CoB at 1.7 Å, Co at 2.1 Å", "on_the_relaxed_bare_face": "each element's outermost atom lies at a depth of 0.0 Å for Co and 0.3 Å for B", "note": "The lattice lengths are the unstrained crystal's, and the bare levels the strained film's.", "bare_work_function_eV": 4.5}, "fit": "4 cells of Co₂B(101) on 6 of HfC(100), with [10-1] along [011], in 64.4 Å² and 144 atoms; the film is strained by +0.9% and +0.0% in the plane and −0.5% along its normal", "values": {"work_of_separation_J_per_m2": 3.66, "shortest_distance_across_A": 1.9, "contact_potential_eV": 0.33}, "standard_errors": {}, "definitions": {"work_of_separation_J_per_m2": "The energy to part the interface into two relaxed slabs, with the film still strained.", "shortest_distance_across_A": "The shortest distance between an atom of the substrate and one of the film.", "contact_potential_eV": "The film's work function less the substrate's, on the bare faces that join."}, "search": ["the learned potential PET-MAD, with D3's dispersion, relaxed 32 placings, and has a work of separation of 3.18 J/m² for this one", "HfC ends, before relaxing and in one cell of its face, in HfC, HfC at 2.3 Å", "Co₂B ends, before relaxing and in one cell of its face, in CoB, Co at 0.5 Å, CoB at 1.7 Å, Co at 2.1 Å", "the potential has no spin, and was given Ni in place of Co", "in the search, ferromagnetic Co₂B kept its bulk's structure throughout"], "other_endings": [], "bonding": "shortest distance across 1.90 Å (Co–C, the film's atom first); contacts within 1.17 times their covalent radii and 0.7 Å of both atoms' shortest: Co–C 10.9 per nm² at 1.90–2.29 Å, B–Hf 7.8 per nm² at 2.40–2.83 Å, Co–Hf 9.3 per nm² at 2.52–3.33 Å", "structure": {"cell_A": [[6.551, 0.0, 0.0], [0.0, 9.826, 0.0], [0.0, 0.0, 34.56]], "symbols": "Hf C Hf C Hf C Hf C Hf C Hf C Hf C Hf C Hf C Hf C Hf C Hf C Hf C Hf C Hf C Hf C Hf C Hf C Hf C Hf C Hf C Hf C Hf C Hf C Hf C Hf C Hf C Hf C Hf C Hf C Co B Co Co B Co Co B Co Co B Co Co B Co Co B Co Co B Co Co B Co Co B Co Co B Co Co B Co Co B Co Co B Co Co B Co Co B Co Co B Co Co B Co Co B Co Co B Co Co B Co Co B Co Co B Co Co B Co Co B Co Co B Co Co B Co Co B Co Co B Co", "substrate_atoms": 60, "positions_from_the_learned_potential_A": [[6.55, 9.83, 6.76], [1.64, 1.63, 6.68], [1.64, 1.64, 9.02], [6.55, 9.82, 8.96], [0.0, 0.0, 11.29], [1.64, 1.64, 11.29], [1.64, 1.63, 13.58], [0.01, 9.81, 13.58], [0.03, 0.02, 15.79], [1.64, 1.61, 15.81], [6.55, 3.28, 6.76], [1.64, 4.91, 6.68], [1.64, 4.91, 9.02], [6.55, 3.27, 8.96], [-0.0, 3.28, 11.29], [1.64, 4.91, 11.29], [1.63, 4.93, 13.59], [6.55, 3.27, 13.62], [0.01, 3.24, 15.85], [1.63, 4.96, 16.03], [6.55, 6.55, 6.76], [1.64, 8.19, 6.68], [1.64, 8.19, 9.02], [6.55, 6.55, 8.96], [-0.0, 6.55, 11.29], [1.64, 8.19, 11.29], [1.65, 8.19, 13.54], [0.01, 6.56, 13.62], [6.5, 6.59, 15.84], [1.68, 8.15, 16.34], [3.27, 9.83, 6.76], [4.91, 1.63, 6.68], [4.91, 1.64, 9.02], [3.27, 9.82, 8.96], [3.28, -0.0, 11.29], [4.91, 1.64, 11.29], [4.91, 1.63, 13.58], [3.26, 9.81, 13.63], [3.27, 0.02, 15.9], [4.9, 1.62, 15.95], [3.27, 3.28, 6.76], [4.91, 4.91, 6.68], [4.91, 4.91, 9.02], [3.27, 3.27, 8.96], [3.28, 3.28, 11.29], [4.91, 4.91, 11.29], [4.93, 4.9, 13.58], [3.27, 3.28, 13.57], [3.27, 3.25, 15.78], [4.91, 4.87, 15.9], [3.27, 6.55, 6.76], [4.91, 8.19, 6.68], [4.91, 8.19, 9.02], [3.27, 6.55, 8.96], [3.28, 6.55, 11.29], [4.91, 8.19, 11.29], [4.9, 8.21, 13.59], [3.26, 6.56, 13.62], [3.33, 6.53, 15.82], [4.94, 8.24, 15.89], [2.89, 8.94, 27.88], [1.56, 0.75, 27.62], [3.5, 1.57, 27.36], [1.49, 2.38, 26.29], [0.16, 0.75, 26.03], [2.1, 9.74, 25.76], [3.37, 1.57, 24.69], [5.31, 0.75, 24.43], [0.71, 1.57, 24.17], [1.97, 9.74, 23.09], [3.91, 0.75, 22.83], [2.58, 2.38, 22.57], [0.57, 1.57, 21.49], [2.51, 0.75, 21.23], [4.46, 1.57, 20.97], [2.45, 2.38, 19.89], [1.11, 0.75, 19.63], [3.06, 9.74, 19.37], [4.32, 1.57, 18.3], [6.27, 0.75, 18.03], [1.66, 1.57, 17.77], [2.89, 4.03, 27.88], [1.56, 5.66, 27.62], [3.5, 6.49, 27.36], [1.49, 7.29, 26.29], [0.16, 5.66, 26.03], [2.1, 4.83, 25.76], [3.37, 6.49, 24.69], [5.31, 5.66, 24.43], [0.71, 6.49, 24.17], [1.97, 4.83, 23.09], [3.91, 5.66, 22.83], [2.58, 7.29, 22.57], [0.57, 6.49, 21.49], [2.51, 5.66, 21.23], [4.46, 6.49, 20.97], [2.45, 7.29, 19.89], [1.11, 5.66, 19.63], [3.06, 4.83, 19.37], [4.32, 6.49, 18.3], [6.27, 5.66, 18.03], [1.66, 6.49, 17.77], [6.17, 1.57, 27.88], [4.84, 3.2, 27.62], [0.23, 4.03, 27.36], [4.77, 4.83, 26.29], [3.44, 3.2, 26.03], [5.38, 2.38, 25.76], [0.09, 4.03, 24.69], [2.04, 3.2, 24.43], [3.98, 4.03, 24.17], [5.24, 2.38, 23.09], [0.64, 3.2, 22.83], [5.86, 4.83, 22.57], [3.85, 4.03, 21.49], [5.79, 3.2, 21.23], [1.18, 4.03, 20.97], [5.72, 4.83, 19.89], [4.39, 3.2, 19.63], [6.33, 2.38, 19.37], [1.05, 4.03, 18.3], [2.99, 3.2, 18.03], [4.93, 4.03, 17.77], [6.17, 6.49, 27.88], [4.84, 8.12, 27.62], [0.23, 8.94, 27.36], [4.77, 9.74, 26.29], [3.44, 8.12, 26.03], [5.38, 7.29, 25.76], [0.09, 8.94, 24.69], [2.04, 8.12, 24.43], [3.98, 8.94, 24.17], [5.24, 7.29, 23.09], [0.64, 8.12, 22.83], [5.86, 9.74, 22.57], [3.85, 8.94, 21.49], [5.79, 8.12, 21.23], [1.18, 8.94, 20.97], [5.72, 9.74, 19.89], [4.39, 8.12, 19.63], [6.33, 7.29, 19.37], [1.05, 8.94, 18.3], [2.99, 8.12, 18.03], [4.93, 8.94, 17.77]], "relaxed_positions_A": [[6.55, 9.83, 6.76], [1.64, 1.63, 6.68], [1.64, 1.64, 9.02], [6.55, 9.82, 8.96], [0.0, 0.0, 11.29], [1.64, 1.64, 11.29], [1.63, 1.63, 13.59], [-0.01, 9.82, 13.58], [-0.02, 0.03, 15.83], [1.61, 1.63, 15.83], [6.55, 3.28, 6.76], [1.64, 4.91, 6.68], [1.64, 4.91, 9.02], [6.55, 3.27, 8.96], [0.0, 3.28, 11.29], [1.64, 4.91, 11.29], [1.61, 4.92, 13.6], [6.54, 3.28, 13.61], [-0.04, 3.24, 15.86], [1.61, 4.95, 16.08], [6.55, 6.55, 6.76], [1.64, 8.19, 6.68], [1.64, 8.19, 9.02], [6.55, 6.55, 8.96], [0.0, 6.55, 11.29], [1.64, 8.19, 11.29], [1.62, 8.18, 13.6], [-0.01, 6.54, 13.63], [6.47, 6.55, 15.94], [1.6, 8.15, 16.08], [3.27, 9.83, 6.76], [4.91, 1.63, 6.68], [4.91, 1.64, 9.02], [3.27, 9.82, 8.96], [3.28, 0.0, 11.29], [4.91, 1.64, 11.29], [4.88, 1.63, 13.6], [3.25, 9.81, 13.61], [3.24, -0.02, 15.92], [4.85, 1.63, 15.87], [3.27, 3.28, 6.76], [4.91, 4.91, 6.68], [4.91, 4.91, 9.02], [3.27, 3.27, 8.96], [3.28, 3.28, 11.29], [4.91, 4.91, 11.29], [4.91, 4.9, 13.6], [3.25, 3.28, 13.59], [3.22, 3.27, 15.85], [4.87, 4.85, 15.87], [3.27, 6.55, 6.76], [4.91, 8.19, 6.68], [4.91, 8.19, 9.02], [3.27, 6.55, 8.96], [3.28, 6.55, 11.29], [4.91, 8.19, 11.29], [4.91, 8.19, 13.61], [3.26, 6.55, 13.62], [3.31, 6.55, 15.85], [4.92, 8.23, 15.88], [2.93, 8.97, 27.88], [1.6, 0.77, 27.62], [3.54, 1.6, 27.36], [1.53, 2.4, 26.28], [0.2, 0.77, 26.02], [2.14, 9.77, 25.76], [3.41, 1.6, 24.68], [5.35, 0.77, 24.42], [0.74, 1.6, 24.16], [2.01, 9.77, 23.09], [3.95, 0.77, 22.82], [2.62, 2.4, 22.56], [0.6, 1.6, 21.47], [2.56, 0.77, 21.19], [4.5, 1.62, 20.93], [2.47, 2.4, 19.92], [1.17, 0.74, 19.55], [3.17, 9.83, 19.25], [4.6, 1.62, 17.83], [6.41, 0.63, 18.2], [1.7, 1.63, 17.73], [2.93, 4.06, 27.88], [1.6, 5.69, 27.62], [3.54, 6.51, 27.36], [1.53, 7.31, 26.28], [0.2, 5.69, 26.02], [2.14, 4.86, 25.76], [3.41, 6.51, 24.68], [5.35, 5.69, 24.42], [0.74, 6.51, 24.16], [2.01, 4.86, 23.09], [3.95, 5.69, 22.82], [2.62, 7.31, 22.56], [0.6, 6.52, 21.52], [2.54, 5.68, 21.24], [4.5, 6.51, 20.99], [2.48, 7.33, 19.93], [1.16, 5.67, 19.65], [3.1, 4.85, 19.41], [4.39, 6.5, 18.43], [6.39, 5.69, 18.3], [1.73, 6.45, 17.81], [6.2, 1.6, 27.88], [4.87, 3.23, 27.62], [0.27, 4.06, 27.36], [4.81, 4.86, 26.28], [3.47, 3.23, 26.02], [5.42, 2.4, 25.76], [0.13, 4.06, 24.68], [2.07, 3.23, 24.42], [4.02, 4.06, 24.16], [5.28, 2.4, 23.09], [0.68, 3.23, 22.82], [5.89, 4.86, 22.56], [3.89, 4.04, 21.5], [5.85, 3.2, 21.22], [1.23, 4.05, 20.96], [5.76, 4.83, 19.96], [4.44, 3.2, 19.53], [6.4, 2.42, 19.29], [1.21, 4.09, 18.14], [3.16, 3.12, 18.24], [4.93, 4.32, 17.76], [6.2, 6.51, 27.88], [4.87, 8.14, 27.62], [0.27, 8.97, 27.36], [4.81, 9.77, 26.28], [3.47, 8.14, 26.02], [5.42, 7.31, 25.76], [0.13, 8.97, 24.68], [2.07, 8.14, 24.42], [4.02, 8.97, 24.16], [5.28, 7.31, 23.09], [0.68, 8.14, 22.82], [5.89, 9.77, 22.56], [3.87, 9.0, 21.47], [5.82, 8.16, 21.23], [1.23, 8.99, 20.95], [5.76, 9.79, 19.91], [4.46, 8.16, 19.66], [6.42, 7.34, 19.4], [1.22, 8.87, 18.11], [3.13, 8.08, 18.16], [5.01, 8.78, 17.79]], "largest_force_eV_per_A": 0.055}, "run_times": ["structure search with the learned potential PET-MAD and D3 (144 atoms): 178 s on 16 vCPUs (AMD EPYC).", "r²SCAN+rVV10 relaxation of a slab in our DFT code, 4 runs (60 to 144 atoms): 116 to 4,280 s each on 16 vCPUs (Intel Xeon).", "r²SCAN+rVV10 single point of a slab in our DFT code (144 atoms): 846 s on 60 vCPUs (AMD EPYC).", "r²SCAN+rVV10 single point of a slab in our DFT code, 2 runs (60 to 84 atoms): 131 to 364 s each on 16 vCPUs (Intel Xeon)."]}